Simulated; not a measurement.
{"step": "N–H → bare N + H in a nearby bond, in a cell of charge +1", "site": "a dangling bond on N, backed by two Si", "place": "1.6 Å into the amorphous Si₃N₄ from interface 2, Si(001) under Si₃N₄", "stack": "Si₃N₄ on Si(001)", "series": ["H that leaves one passivated site, to end in a nearby bond (at H146, a dangling bond on N, backed by two Si) in a stack of Si₃N₄ on Si(001), by the charge", "the step X–H → bare X + H in a nearby bond, in a cell of charge +1 (X is the site's own atom), at the dangling bonds in a stack of Si₃N₄ on Si(001)"], "model": "The clean cell has 253 atoms and is 11.5 × 11.5 Å in the plane. It repeats 19 Å of Si and 10 Å of amorphous Si₃N₄, with no vacuum. In the plane the Si has r²SCAN's lattice constant (a = 5.444 Å). The film is one small network of about 2.9 g/cm³, which stands in for the glass. 12% of its atoms are H, which its band edges and permittivity leave out. The channel's atoms with one, two and three bonds to N number 1, 6 and 2 at interface 1, and 2, 5 and 3 at interface 2. The cell has one twofold N atom and one fourfold N atom. The cell is one of 48 networks that were annealed by switching bonds under a model of springs, with 18 H atoms on chosen sorts of site. The learned potential PET-MAD relaxed the lowest, and r²SCAN chose among eight for a low energy, a clean gap, a small field in the channel and a usual density. The cell was aged until 47 anneals and pushes with PET-MAD proposed nothing that r²SCAN put 0.01 eV lower. r²SCAN then relaxed its atoms and its period. A real interface has many local structures, and this is only one.", "method": "Plane-wave PAW DFT in our DFT code, with waves that fade out about a cutoff of 510 eV and end at 561, the one k-point (¼, ¼, ¼) and 0.01 eV of Gaussian smearing. A model of springs sketched routes for this step, with its possible partners and the sides from which they meet. A learned potential followed those, and proposed 2 routes. The meta-GGA r²SCAN took a single point at each one's top, and relaxed the ends of each, with all atoms free in a fixed lattice. It ran a climbing-image nudged elastic band of five inner images on 2 of them, and the one with about the lowest top is given, with a preference for the named bonds and for low ends. The values in the screened hybrid HSE06 and the double range-separated hybrid HISS are single points on r²SCAN's structures. A charge's periodic images are removed by this study's own solution of Komsa and Pasquarello's model for layered dielectrics. A band edge is the bulk's in the same functional, lined up by the potential in its layer. Every functional's start, top and end were solved with a search for lower electronic states. This is one step at one site of one model, and another mechanism can be lower. The energies have no vibrations, tunnelling or temperature.", "known_errors": "Against 10 measured activation energies of H₂'s reaction with dangling bonds and of the H's loss, with zero-point terms, HSE06 was 0.35 eV off on average (16% of their size). That missed our marks, but beat predicting no change between like cases. The others' mean misses were: HISS 0.36 eV (17%), r²SCAN 0.39 eV (18%). At the Si and Ge of a channel, its barriers counted from H₂ in the gas were on average 0.33 eV too low (21%), and its energies to free an H atom 0.48 eV too high (18%). Some of the measured barriers count from H₂ dissolved in the oxide, which could move that first error by 0.1 eV (6%) either way. Those are all in Si, SiGe, SiC or SiO₂, and no other material's, passivant's or step's energy was checked. This stack's HSE06 barrier for holes from Si into amorphous Si₃N₄, as a mean over its interfaces, is 0.43 eV (23%) under the median of 5 laboratories' measurements. This stack's HSE06 barrier for electrons from the valence edge of Si into amorphous Si₃N₄, as a mean over its interfaces, is 0.20 eV (6%) under one laboratory's measurement. At the nitride's K centre (a dangling bond on Si with three N behind it), HSE06 had the neutral's spin on that Si, as measured, at 6 of 6 sites, and the measured negative U at 2 of 6 sites (with no value at 1). The mean of its two levels was 1.22 eV too low (27% of the gap). This is no independent check. In 162 cases drawn at random, a wider search from another seed found a top over 0.1 eV lower in r²SCAN for 11, by up to 1.05 eV (65% of its barrier). In 124 cases, VASP's r²SCAN barrier on the same structures differed by 0.01 eV on average (0.9%).", "notes": ["In r²SCAN N145 doesn't end bare, but bonded to Si157 too.", "The hybrids' values are single points on r²SCAN's path.", "In HSE06, HISS and r²SCAN throughout the step a carrier stays in the stack's own bands, or on atoms further from the site, so the reacting atoms have another charge than the cell's, and the energies have no correction."], "conventions": "The reaction energy is the end's less the start's. Each is this route's own local minimum, with the reactants or the products side by side, and their lowest form can lie well under it. Atoms keep their numbers in the clean stack, but for added ones and the site's own H, which follow those, and z runs across the layers. Each near atom is given in one periodic image, so a bond may cross the cell's edge. An IAO charge is an atom's charge in our DFT code's intrinsic atomic orbitals. This thin cell's gap is wider than the bulk's, so it can hold a carrier on atoms that it would leave in a thick layer.", "bonds_in_r²SCAN": {"broken": ["Si3–Si157", "N145–H254", "Si157–N214"], "formed": ["Si3–H254", "N145–Si157", "Si157–H254"]}, "barrier_eV": {"HSE06": 3.26, "HISS": 3.58, "r²SCAN": 3.04}, "reverse_barrier_eV": {"HSE06": 1.16, "HISS": 1.39, "r²SCAN": 1.02}, "reaction_energy_eV": {"HSE06": 2.1, "HISS": 2.19, "r²SCAN": 2.02}, "agreement_of_the_functionals": {"spread_of_the_barrier": "0.54 eV, or 17% of HSE06's barrier", "all_give_the_reaction_energy_one_sign": true}, "paths": {"r²SCAN": {"distance_along_it_angstrom": [0.0, 0.8, 1.57, 2.36, 3.11, 3.75, 4.53], "uncorrected_energy_eV": [0.0, 0.19, 1.35, 3.04, 2.83, 2.19, 2.02], "lengths_angstrom": {"Si2–H254": [3.2, 3.01, 2.92, 2.68, 2.84, 2.99, 2.94], "Si3–Si157": [2.31, 2.32, 2.35, 2.45, 2.77, 2.95, 3.03], "Si3–H254": [3.67, 3.02, 2.38, 1.73, 1.63, 1.64, 1.68], "N145–Si157": [3.12, 3.03, 2.72, 2.81, 2.38, 1.77, 1.71], "N145–H254": [1.01, 1.01, 1.15, 2.09, 2.49, 2.61, 2.76], "Si157–N214": [1.77, 1.76, 1.76, 1.78, 1.85, 2.32, 2.86], "Si157–H254": [3.37, 2.69, 2.08, 1.76, 1.58, 1.56, 1.54]}}}, "hydrogen's_vibrations_in_r²SCAN": {"moving_atoms_with_all_others_held": ["H254"], "harmonic_modes_per_cm": {"start": [439, 1064, 3428], "top": [265, 984, 1065], "end": [527, 1011, 1988]}, "note": "The top's unstable mode needs atoms that are held here, so it isn't among these, and the top's zero-point term keeps a mode too many.", "zero_point_energy_to_add_eV": {"barrier": {"H": -0.162, "D": -0.115}, "reverse_barrier": {"H": -0.075, "D": -0.053}, "reaction_energy": {"H": -0.087, "D": -0.062}}}, "rates": {"about": "Estimates as (kT/h) exp(−barrier/kT), with any zero-point term above, and with no entropy or tunnelling. They are for atoms that already lie as at that end, so the supply of a reactant isn't in them. A barrier under 0.15 eV has none, nor has a path with no top between its ends, or an end that is held or that lies over a dip. The isotope ratio is from the harmonic partition functions of the modes above. An error of 0.1 eV is a factor of 18 at 125 °C, and of 6 at 400 °C.", "forward at 125 °C": {"log10_per_second": {"HSE06": -26.3, "HISS": -30.3, "r²SCAN": -23.5}, "spread_in_decades": 6.8, "rate_over_that_with_D_for_every_moving_H": 3.6}, "forward at 400 °C": {"log10_per_second": {"HSE06": -10.0, "HISS": -12.4, "r²SCAN": -8.4}, "spread_in_decades": 4.0, "rate_over_that_with_D_for_every_moving_H": 1.9}, "reverse at 125 °C": {"log10_per_second": {"HSE06": -0.8, "HISS": -3.7, "r²SCAN": 1.0}, "spread_in_decades": 4.7, "rate_over_that_with_D_for_every_moving_H": 1.7}, "reverse at 400 °C": {"log10_per_second": {"HSE06": 5.0, "HISS": 3.3, "r²SCAN": 6.1}, "spread_in_decades": 2.8, "rate_over_that_with_D_for_every_moving_H": 1.3}}, "electrons_in_HSE06": {"gap of Si, eV": 1.13, "start": {"iao_charges": {"H254": 0.32, "N145": -1.06, "Si2": 0.12, "Si3": -0.06}, "hirshfeld_spins": {"Si16": 0.02, "N247": 0.02, "Si9": 0.02, "Si17": 0.02}}, "top": {"iao_charges": {"H254": 0.09, "N145": -1.16, "Si2": 0.15, "Si3": 0.02}, "hirshfeld_spins": {"Si16": 0.03, "N247": 0.03, "Si17": 0.02, "Si9": 0.02}}, "end": {"iao_charges": {"H254": -0.14, "N145": -1.12, "Si2": 0.1, "Si3": 0.22}, "hirshfeld_spins": {"Si16": 0.1, "Si17": 0.06, "N247": 0.05, "Si9": 0.05}}}, "ends_in_r²SCAN": {"start": [{"atom": "H254", "bonds_angstrom": {"N145": 1.011}}, {"atom": "N145", "bonds_angstrom": {"H254": 1.011, "Si162": 1.685, "Si188": 1.697}, "bond_angles_degrees": [115.0, 119.8, 125.2]}, {"atom": "Si2", "bonds_angstrom": {"H120": 1.491, "Si10": 2.375, "Si11": 2.4, "Si3": 2.41}, "bond_angles_degrees": [100.9, 106.6, 109.7, 109.7, 112.8, 115.9]}, {"atom": "Si3", "bonds_angstrom": {"Si157": 2.311, "Si14": 2.343, "Si12": 2.359, "Si2": 2.41}, "bond_angles_degrees": [83.3, 106.4, 107.5, 111.7, 121.2, 123.1]}], "end": [{"atom": "H254", "bonds_angstrom": {"Si157": 1.535, "Si3": 1.678}, "bond_angles_degrees": [141.0]}, {"atom": "N145", "bonds_angstrom": {"Si157": 1.708, "Si162": 1.709, "Si188": 1.743}, "bond_angles_degrees": [95.2, 106.6, 123.7]}, {"atom": "Si2", "bonds_angstrom": {"H120": 1.488, "Si10": 2.362, "Si11": 2.37, "Si3": 2.375}, "bond_angles_degrees": [96.1, 101.7, 106.6, 111.0, 118.1, 119.1]}, {"atom": "Si3", "bonds_angstrom": {"H254": 1.678, "Si14": 2.301, "Si12": 2.333, "Si2": 2.375}, "bond_angles_degrees": [91.1, 99.1, 114.3, 114.6, 114.8, 118.4]}]}, "near_atoms_in_r²SCAN_angstrom": {"start": {"H254": [-1.34, 0.99, -1.17], "Si3": [0.38, -0.79, 1.53], "Si157": [1.74, 0.32, 0.03], "N145": [-0.62, 1.53, -1.63], "N199": [1.61, -0.2, -1.87], "H120": [-2.4, -0.72, -0.11], "Si2": [-2.01, -0.9, 1.32], "N223": [1.74, 2.01, 0.12], "Si162": [0.18, 0.73, -2.87], "Si189": [1.39, -1.97, -1.71], "N241": [-0.18, -2.53, -1.58], "Si12": [0.89, 1.04, 2.92], "Si188": [-0.34, 3.14, -1.16], "N220": [-0.67, 3.14, 0.57], "N214": [3.47, -0.04, -0.09], "H136": [3.01, -1.73, -0.08], "N135": [2.41, -2.46, -0.46], "N147": [-1.07, -0.22, -3.46], "Si4": [-2.28, 2.89, 1.23], "Si14": [1.06, -2.82, 2.5], "Si10": [-2.67, 1.01, 2.57], "N203": [1.2, 3.51, -1.97], "N205": [-3.34, 2.84, -0.16], "N253": [0.68, 1.78, -4.15], "Si165": [-2.71, 0.2, -3.84], "Si11": [-2.7, -2.96, 2.34], "N196": [-1.45, 4.23, -1.84]}, "top, those over 0.1 Å from the start": {"H254": [0.0, 0.0, 0.0], "Si3": [0.26, -0.75, 1.53], "Si157": [1.71, 0.42, -0.06], "N145": [-0.53, 1.4, -1.45], "Si2": [-2.15, -0.9, 1.32], "Si188": [-0.33, 3.03, -1.18]}, "end, those over 0.1 Å from the start": {"H254": [0.52, -0.49, 0.26], "Si3": [0.2, -0.91, 1.86], "Si157": [0.92, 0.71, -0.6], "N145": [-0.33, 1.42, -1.53], "N199": [1.59, -0.22, -1.99], "H120": [-2.29, -0.79, -0.05], "Si2": [-2.14, -0.98, 1.41], "Si162": [0.17, 0.73, -3.01], "N214": [3.6, -0.13, -0.07], "H136": [2.9, -1.56, -0.06], "Si14": [1.09, -2.91, 2.54], "N203": [1.25, 3.6, -1.99], "N253": [0.62, 1.85, -4.21], "Si11": [-2.75, -3.05, 2.38], "N196": [-1.44, 4.14, -1.92]}}, "other_routes_in_r²SCAN": ["Its top lies 0.04 eV over the given one's."], "run_times": ["r²SCAN relaxation in our DFT code (253 atoms): 48 s on 16 vCPUs (AMD EPYC).", "r²SCAN single point with a search for lower states in our DFT code, 4 runs (253 atoms): 81 to 305 s each on 16 vCPUs (AMD EPYC, AMD EPYC 9755, Intel Xeon).", "sketches of the reaction's routes from a model of springs: 4 s on 2 vCPUs (Intel Xeon).", "searches for saddles and their ends with a learned potential, and not DFT (253 atoms): 16 s on one shared H100.", "r²SCAN single point in our DFT code, 2 runs (253 atoms): 97 to 142 s each on 16 vCPUs (Intel Xeon, Intel Xeon 6975P-C).", "r²SCAN relaxation of a reaction's end in our DFT code, 4 runs (253 atoms): 125 to 353 s each on 16 vCPUs (AMD EPYC 9755, AMD EPYC 9R45, Intel Xeon, Intel Xeon 6975P-C).", "r²SCAN elastic band in our DFT code, 2 runs (253 atoms): 1,718 to 3,439 s each on 16 vCPUs (Intel Xeon).", "HSE06 single point with a search for lower states in our DFT code, 3 runs (253 atoms): 842 to 1,038 s each on 32 vCPUs (AMD EPYC 9755, Intel Xeon).", "HSE06 single point with a search for lower states in our DFT code (253 atoms): 26 s on one H200.", "HISS single point with a search for lower states in our DFT code, 3 runs (253 atoms): 927 to 1,205 s each on 32 vCPUs (AMD EPYC 9755, Intel Xeon).", "HISS single point with a search for lower states in our DFT code (253 atoms): 42 s on one H200.", "r²SCAN displacements of hydrogen in our DFT code, 3 runs (253 atoms): 271 to 507 s each on 16 vCPUs (AMD EPYC, AMD EPYC 9755, Intel Xeon)."]}